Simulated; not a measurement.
{"series": "Core levels of the products of the adsorption of the methylsilanes on bare β-Si₃N₄(0001)", "what_changes": "the number of methyl groups", "about": "These values are gathered from the members' own records, and the series may have further members that aren't given here. A pair of members is compared in the methods that have both. The methods disagree on it if two put it in opposite orders, each by more than any stated margin, and it's otherwise too close to tell if one is within that margin. Signs are counted likewise. A percentage is null where the mean size is within the margin. Agreement between methods doesn't show that they're right.", "quantities": [{"quantity": "Si 2p3/2 binding energy from the clean face's vacuum level, in eV", "methods_and_checks": ["Plane-wave PAW DFT in VASP 6.6.1, as the difference of total energies with and without a core hole, corrected on a surface for the hole's periodic images. Each functional takes the same structure, which r²SCAN+rVV10 in our DFT code relaxed, mostly from a learned potential's proposal. Each element's binding energies are tied to one measured line, so the functionals' agreement on their size shows little, and it's their changes between members that test them. The runs have a frozen core, and on our test molecules r²SCAN's 2p shifts of Al, Si, P and S were on average 6 to 7% larger than all-electron PySCF's, by up to 0.6 eV, and some metals' were off by as large a share or more. A small shift whose initial- and final-state parts nearly cancel can be off by a larger one. A member with unlike atoms of an element gives the sort that its note names. Unless the quantity names an element, that atom can be of another element from one member to the next, as the one that binds comes first. Outside metals each face has its own zero, its vacuum level, so a change of binding energy between faces includes that of their potentials, and spectra wouldn't show it as it stands. Members can differ in their site and coverage, and their own records have the known errors."], "members": [{"member": "SiH4", "note": "2p3/2 of Si in SiH3, bonded to 3 H, and to N of the surface; its sort is unchecked against measurements", "r²SCAN": 107.49, "HSE06": 107.61, "PBEsol": 107.36}, {"member": "SiHMe3", "note": "2p3/2 of Si in C2H7Si, bonded to H and 2 C, and to N of the surface; its sort is unchecked against measurements", "r²SCAN": 107.28, "HSE06": 107.37, "PBEsol": 107.2}, {"member": "SiMe4", "note": "2p3/2 of Si in C4H9Si, bonded to 4 C; its sort is unchecked against measurements", "r²SCAN": 106.18, "HSE06": 106.19, "PBEsol": 106.23}], "agreement": {"margin": 0.1, "all methods": {"on_each_member's_sign": {"agree": 3, "disagree": 0}, "on_each_pair's_order": {"agree": 3, "disagree": 0}}, "HSE06 against r²SCAN": {"on_each_member's_sign": {"agree": 3, "disagree": 0}, "on_each_pair's_order": {"agree": 3, "disagree": 0}, "mean_difference": 0.0733, "mean_absolute_difference_as_percent_of_the_mean_size": 0.1, "mean_absolute_difference_in_changes_between_members_as_percent_of_their_mean_size": 8.4}, "PBEsol against r²SCAN": {"on_each_member's_sign": {"agree": 3, "disagree": 0}, "on_each_pair's_order": {"agree": 3, "disagree": 0}, "mean_difference": -0.0533, "mean_absolute_difference_as_percent_of_the_mean_size": 0.1, "mean_absolute_difference_in_changes_between_members_as_percent_of_their_mean_size": 13.7}}}, {"quantity": "shift of the named atom's line from the free molecule's, in eV", "methods_and_checks": ["Plane-wave PAW DFT in VASP 6.6.1, as the difference of total energies with and without a core hole, corrected on a surface for the hole's periodic images. Each functional takes the same structure, which r²SCAN+rVV10 in our DFT code relaxed, mostly from a learned potential's proposal. Each element's binding energies are tied to one measured line, so the functionals' agreement on their size shows little, and it's their changes between members that test them. The runs have a frozen core, and on our test molecules r²SCAN's 2p shifts of Al, Si, P and S were on average 6 to 7% larger than all-electron PySCF's, by up to 0.6 eV, and some metals' were off by as large a share or more. A small shift whose initial- and final-state parts nearly cancel can be off by a larger one. A member with unlike atoms of an element gives the sort that its note names. Unless the quantity names an element, that atom can be of another element from one member to the next, as the one that binds comes first. Outside metals each face has its own zero, its vacuum level, so a change of binding energy between faces includes that of their potentials, and spectra wouldn't show it as it stands. Members can differ in their site and coverage, and their own records have the known errors."], "members": [{"member": "SiH4", "note": "2p3/2 of Si in SiH3, bonded to 3 H, and to N of the surface; counted from free SiH4's Si bonded to 4 H; its sort is unchecked against measurements", "r²SCAN": 0.39, "HSE06": 0.51, "PBEsol": 0.26}, {"member": "SiHMe3", "note": "2p3/2 of Si in C2H7Si, bonded to H and 2 C, and to N of the surface; counted from free SiHMe3's Si bonded to H and 3 C; its sort is unchecked against measurements", "r²SCAN": 1.31, "HSE06": 1.39, "PBEsol": 1.2}, {"member": "SiMe4", "note": "2p3/2 of Si in C4H9Si, bonded to 4 C; counted from free SiMe4's Si bonded to 4 C; its sort is unchecked against measurements", "r²SCAN": 0.48, "HSE06": 0.47, "PBEsol": 0.49}], "agreement": {"margin": 0.1, "all methods": {"on_each_member's_sign": {"agree": 3, "disagree": 0}, "on_each_pair's_order": {"agree": 2, "disagree": 0, "too_close_to_tell": 1}}, "HSE06 against r²SCAN": {"on_each_member's_sign": {"agree": 3, "disagree": 0}, "on_each_pair's_order": {"agree": 2, "disagree": 0, "too_close_to_tell": 1}, "mean_difference": 0.0633, "mean_absolute_difference_as_percent_of_the_mean_size": 9.6, "mean_absolute_difference_in_changes_between_members_as_percent_of_their_mean_size": 14.1}, "PBEsol against r²SCAN": {"on_each_member's_sign": {"agree": 3, "disagree": 0}, "on_each_pair's_order": {"agree": 2, "disagree": 0, "too_close_to_tell": 1}, "mean_difference": -0.0767, "mean_absolute_difference_as_percent_of_the_mean_size": 11.5, "mean_absolute_difference_in_changes_between_members_as_percent_of_their_mean_size": 15.2}}}, {"quantity": "shift from the substrate's own line, of a surface atom that the species has changed, in eV", "methods_and_checks": ["Plane-wave PAW DFT in VASP 6.6.1, as the difference of total energies with and without a core hole, corrected on a surface for the hole's periodic images. Each functional takes the same structure, which r²SCAN+rVV10 in our DFT code relaxed, mostly from a learned potential's proposal. Each element's binding energies are tied to one measured line, so the functionals' agreement on their size shows little, and it's their changes between members that test them. The runs have a frozen core, and on our test molecules r²SCAN's 2p shifts of Al, Si, P and S were on average 6 to 7% larger than all-electron PySCF's, by up to 0.6 eV, and some metals' were off by as large a share or more. A small shift whose initial- and final-state parts nearly cancel can be off by a larger one. A member with unlike atoms of an element gives the sort that its note names. Unless the quantity names an element, that atom can be of another element from one member to the next, as the one that binds comes first. Outside metals each face has its own zero, its vacuum level, so a change of binding energy between faces includes that of their potentials, and spectra wouldn't show it as it stands. Members can differ in their site and coverage, and their own records have the known errors."], "members": [{"member": "SiH4", "note": "1s of surface N bonded to 2 Si, and to Si of the species; its sort is unchecked against measurements", "r²SCAN": 0.97, "HSE06": 0.96, "PBEsol": 0.92}, {"member": "SiHMe3", "note": "2p3/2 of surface Si bonded to 3 N, and to C of the species; its sort is unchecked against measurements", "r²SCAN": 0.33, "HSE06": 0.35, "PBEsol": 0.33}, {"member": "SiMe4", "note": "2p3/2 of surface Si bonded to 3 N, and to C of the species; its sort is unchecked against measurements", "r²SCAN": 0.25, "HSE06": 0.27, "PBEsol": 0.26}], "agreement": {"margin": 0.1, "all methods": {"on_each_member's_sign": {"agree": 3, "disagree": 0}, "on_each_pair's_order": {"agree": 2, "disagree": 0, "too_close_to_tell": 1}}, "HSE06 against r²SCAN": {"on_each_member's_sign": {"agree": 3, "disagree": 0}, "on_each_pair's_order": {"agree": 2, "disagree": 0, "too_close_to_tell": 1}, "mean_difference": 0.01, "mean_absolute_difference_as_percent_of_the_mean_size": 3.2, "mean_absolute_difference_in_changes_between_members_as_percent_of_their_mean_size": 4.2}, "PBEsol against r²SCAN": {"on_each_member's_sign": {"agree": 3, "disagree": 0}, "on_each_pair's_order": {"agree": 2, "disagree": 0, "too_close_to_tell": 1}, "mean_difference": -0.0133, "mean_absolute_difference_as_percent_of_the_mean_size": 3.9, "mean_absolute_difference_in_changes_between_members_as_percent_of_their_mean_size": 8.3}}}, {"quantity": "C 1s binding energy from the clean face's vacuum level, in eV", "methods_and_checks": ["Plane-wave PAW DFT in VASP 6.6.1, as the difference of total energies with and without a core hole, corrected on a surface for the hole's periodic images. Each functional takes the same structure, which r²SCAN+rVV10 in our DFT code relaxed, mostly from a learned potential's proposal. Each element's binding energies are tied to one measured line, so the functionals' agreement on their size shows little, and it's their changes between members that test them. The runs have a frozen core, and on our test molecules r²SCAN's 2p shifts of Al, Si, P and S were on average 6 to 7% larger than all-electron PySCF's, by up to 0.6 eV, and some metals' were off by as large a share or more. A small shift whose initial- and final-state parts nearly cancel can be off by a larger one. A member with unlike atoms of an element gives the sort that its note names. Unless the quantity names an element, that atom can be of another element from one member to the next, as the one that binds comes first. Outside metals each face has its own zero, its vacuum level, so a change of binding energy between faces includes that of their potentials, and spectra wouldn't show it as it stands. Members can differ in their site and coverage, and their own records have the known errors."], "members": [{"member": "SiHMe3", "note": "1s of C in CH3, bonded to 3 H, and to Si of the surface; its sort is unchecked against measurements", "r²SCAN": 289.24, "HSE06": 289.25, "PBEsol": 289.32}, {"member": "SiMe4", "note": "1s of C in C4H9Si, bonded to 2 H and Si, and to Si of the surface; its sort is unchecked against measurements", "r²SCAN": 289.41, "HSE06": 289.46, "PBEsol": 289.57}], "agreement": {"margin": 0.1, "all methods": {"on_each_member's_sign": {"agree": 2, "disagree": 0}, "on_each_pair's_order": {"agree": 1, "disagree": 0}}, "HSE06 against r²SCAN": {"on_each_member's_sign": {"agree": 2, "disagree": 0}, "on_each_pair's_order": {"agree": 1, "disagree": 0}, "mean_difference": 0.03, "mean_absolute_difference_as_percent_of_the_mean_size": 0.0, "mean_absolute_difference_in_changes_between_members_as_percent_of_their_mean_size": 23.5}, "PBEsol against r²SCAN": {"on_each_member's_sign": {"agree": 2, "disagree": 0}, "on_each_pair's_order": {"agree": 1, "disagree": 0}, "mean_difference": 0.12, "mean_absolute_difference_as_percent_of_the_mean_size": 0.0, "mean_absolute_difference_in_changes_between_members_as_percent_of_their_mean_size": 47.1}}}]}